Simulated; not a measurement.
{"material": "amorphous SiO₂/largely crystalline HfO₂ with an oxide layer of 75% Sr and 25% Mg", "family": "dipole layers between amorphous silica and largely crystalline hafnia", "design": {"dopant": "Mg", "codopant": "Sr", "share": 75}, "added_cations_1e14_per_cm2": {"Mg": 1.81, "Sr": 5.44}, "method": "Learned potentials made this structure. NEP89 quenched the two films, and PET-MAD relaxed them, and then, with every mass set to 25 u, melted the middle of the stack at 5000 K, held it at 3200 K for 4.5 ps, cooled it to 1400 K in 9 ps and then to 100 K, and relaxed it. r²SCAN at 500 eV (PAW, Γ point, dipole correction) then relaxed it for up to 12 steps, towards 0.12 eV/Å. Atoms tagged 0 stayed where the potentials put them, and those tagged 2 moved as one body. The undoped stacks' and crystalline oxides' values were calculated beforehand in the DFT code, with the same PAW files. A threshold shift is the vacuum step of a blank, which is the same stack with a layer of HfO₂, less this stack's.", "check_against_measurements": "This method missed its check: for six elements, differences between mean shifts were 0.32 V off, where 0.25 was allowed and predicting no change gives 0.44. That supports a large change's direction, and not its size. The other quantities are unchecked. Measured with Sr alone, in other stacks: the most negative of five caps of unknown dose (Kirsch et al., Applied Physics Letters, 2008), whose shifts were 0.25 to 0.6 V in size (Sivasubramani et al., VLSI Symposium 2007).", "limits": "There is no silicon channel, gate metal or fixed charge, and the layer was put at the interface by hand. The potentials have no explicit long-range electrostatics. PET-MAD's energies favour large dipoles more than r²SCAN's do, so it probably exaggerates differences between layers. The slab's free faces can set its gap. The melt's height is fixed by an assumed volume for each oxide, which the added thickness mostly repeats.", "note": "This is one small glass. Its step scatters from glass to glass by 0.6 to 1.2 V, depending on the layer, so only the mean of many is a prediction. A state's shares are as the DFT code divides it among the atoms, and another division would give other shares.", "zero_of_the_shifts": "The blank only adds HfO₂ to HfO₂, which should shift nothing, yet its vacuum step lies 0.26 ± 0.05 V from that of the stack with no layer, for an unknown cause. So the zero of these shifts is unsure by about that much, and those from the blank were mostly more negative than the measured ones.", "threshold_shift_of_all_cells_V": {"mean": -1.016, "standard_error": 0.078, "cells": 127, "mean_from_the_stack_with_no_layer": -0.744}, "r2SCAN": {"vacuum_step_hafnia_less_silica_eV": -0.648, "slab_gap_eV": 4.51, "highest_filled_state_shares": {"Si": 0.0, "O": 0.95, "Hf": 0.05, "Sr": 0.0, "Mg": 0.0}, "lowest_empty_state_shares": {"Si": 0.15, "O": 0.66, "Hf": 0.03, "Sr": 0.07, "Mg": 0.08}, "threshold_shift_V": -0.968, "largest_force_left_eV_per_angstrom": 0.113, "dopants": {"Mg": {"effective_coordination_number": 3.89, "oxygen_bond_angstrom": 1.987, "share_of_its_oxygens_on_Si": 1.0, "share_of_its_oxygens_on_Hf": 0.0}, "Sr": {"effective_coordination_number": 5.36, "oxygen_bond_angstrom": 2.557, "share_of_its_oxygens_on_Si": 0.38, "share_of_its_oxygens_on_Hf": 0.67}}, "Si_O_Si_bridges": 43, "oxygens_on_one_Si": 10, "O_O_bonds": 0}, "structure_from_the_learned_potentials": {"cell_angstrom": [10.5, 10.5, 29.0], "elements": "Si O Si O O O O O O Si O O O O Si Si O Si O Si O O O O Si O Si Si O O Si O O Si Si Si O O O Si O Si O O O Si Si Si Si O O O O O O O O O O O Si Si O O Si O O Si O O O O Hf O O O O O O O O O O O Hf Hf Hf O Hf O O O O O Hf Hf O O Hf O Hf O O O Hf O O O O Hf Hf O O Hf O O O O Hf Hf O O Hf Hf O O Hf O O Hf O O O Hf Hf O O O Hf O Hf O Hf O O Sr Sr O Mg Sr O Sr O Sr O O O O Sr Mg", "tags": "1110101011001010111000011000011000001001101011011110011011100010000111001111212221121112122211122121222212112221222121112112111221111221122122221111111111111111", "positions_angstrom": [[6.965, 7.296, 10.526], [10.255, 1.156, 10.335], [4.882, 8.672, 12.099], [9.895, 1.526, 6.287], [5.958, 3.067, 12.472], [2.95, 8.216, 5.565], [3.765, 7.706, 12.818], [3.954, 6.67, 8.99], [8.519, 2.041, 12.258], [5.292, 10.407, 14.793], [7.539, 0.433, 5.518], [5.524, 9.154, 5.49], [2.226, 5.755, 12.542], [8.316, 4.594, 7.93], [9.95, 7.969, 11.159], [4.426, 3.384, 8.813], [2.066, 2.112, 10.585], [7.22, 4.506, 9.16], [0.695, 3.942, 11.62], [0.412, 2.685, 6.83], [1.203, 8.597, 7.476], [1.874, 0.763, 8.454], [1.94, 2.366, 6.413], [7.036, 5.743, 10.157], [3.793, 6.055, 12.866], [10.326, 4.081, 6.265], [7.068, 9.426, 5.96], [8.041, 10.284, 8.56], [0.317, 2.795, 8.459], [6.173, 7.9, 9.284], [1.807, 2.676, 12.09], [9.375, 7.399, 7.51], [2.1, 6.208, 7.059], [9.219, 7.242, 5.893], [4.06, 9.236, 6.219], [2.875, 1.327, 7.264], [5.013, 1.484, 14.816], [3.12, 4.274, 8.484], [8.546, 5.795, 5.568], [7.559, 3.344, 12.189], [7.68, 10.258, 10.093], [1.636, 7.568, 6.286], [4.309, 5.617, 14.284], [5.764, 4.244, 8.459], [7.772, 3.492, 10.386], [4.616, 3.619, 11.765], [8.265, 1.59, 6.395], [4.608, 8.158, 9.158], [1.155, 5.538, 11.372], [4.601, 2.935, 10.33], [8.469, 7.741, 10.645], [0.289, 7.352, 5.36], [3.415, 0.221, 6.22], [10.039, 9.214, 12.165], [4.24, 8.94, 10.584], [9.588, 9.929, 8.224], [4.609, 5.247, 11.688], [6.21, 7.75, 11.896], [0.727, 0.317, 15.825], [7.849, 1.303, 7.974], [10.303, 8.498, 8.274], [2.657, 5.803, 8.534], [1.609, 5.778, 9.83], [7.112, 9.356, 7.592], [8.732, 4.411, 6.386], [4.313, 8.902, 7.77], [8.168, 8.371, 5.358], [0.994, 1.618, 9.46], [1.25, 1.755, 13.242], [0.281, 8.189, 9.787], [4.19, 2.051, 7.91], [7.878, 3.098, 5.894], [4.188, 9.768, 17.943], [7.933, 4.19, 16.301], [4.115, 9.658, 15.691], [2.467, 8.66, 17.684], [0.692, 4.257, 23.64], [4.135, 5.955, 19.978], [4.194, 4.257, 23.641], [0.693, 9.506, 23.641], [9.445, 1.848, 21.631], [4.179, 0.475, 19.984], [6.761, 9.958, 15.385], [7.693, 9.505, 23.64], [7.469, 9.517, 17.251], [4.014, 4.551, 18.371], [5.903, 7.199, 19.358], [4.195, 9.506, 23.641], [2.35, 7.399, 19.413], [5.944, 9.823, 21.821], [5.942, 1.85, 21.632], [9.445, 9.822, 21.82], [7.71, 8.36, 19.129], [5.937, 5.502, 18.122], [0.693, 4.764, 18.026], [2.443, 8.355, 23.212], [4.19, 7.065, 23.578], [4.462, 2.958, 19.465], [9.444, 3.106, 23.214], [9.438, 5.979, 17.923], [4.194, 5.69, 22.111], [7.696, 4.256, 23.642], [7.696, 7.064, 23.581], [4.195, 1.816, 23.588], [9.374, 7.278, 19.522], [2.443, 4.575, 21.822], [7.682, 0.559, 20.088], [4.102, 3.906, 16.574], [9.445, 4.57, 21.818], [5.944, 3.105, 23.214], [9.445, 8.355, 23.212], [9.793, 3.324, 18.447], [0.694, 7.064, 23.585], [4.195, 0.444, 22.115], [2.438, 7.101, 21.627], [4.177, 8.401, 19.538], [0.695, 1.815, 23.587], [0.69, 0.95, 19.875], [7.833, 4.612, 18.204], [0.504, 9.178, 16.898], [2.446, 1.853, 21.633], [1.007, 7.974, 15.407], [9.288, 1.586, 19.373], [2.444, 3.107, 23.216], [0.436, 8.423, 19.03], [9.09, 8.477, 16.645], [2.574, 1.748, 19.479], [5.945, 4.573, 21.823], [5.945, 7.099, 21.629], [5.964, 1.588, 19.534], [5.725, 8.281, 17.546], [0.7, 5.97, 19.946], [2.109, 3.523, 18.715], [7.695, 0.44, 22.114], [0.693, 5.692, 22.111], [8.944, 0.535, 17.699], [7.414, 2.903, 19.107], [7.694, 1.814, 23.583], [0.695, 0.443, 22.114], [7.72, 5.899, 19.977], [7.696, 5.69, 22.112], [9.447, 7.098, 21.629], [5.944, 8.356, 23.211], [2.445, 9.827, 21.824], [5.094, 9.878, 13.152], [3.345, 7.206, 15.848], [5.896, 3.843, 14.999], [10.452, 6.538, 11.788], [8.9, 0.251, 11.458], [2.783, 2.112, 15.634], [2.467, 6.01, 17.914], [1.376, 9.784, 13.703], [0.559, 4.339, 16.12], [9.553, 6.166, 15.285], [3.279, 3.201, 12.591], [5.948, 0.414, 17.916], [8.014, 4.495, 13.163], [2.932, 0.892, 17.748], [9.6, 2.285, 15.871], [9.605, 2.92, 10.742]]}, "structure_after_r2SCAN": {"cell_angstrom": [10.5, 10.5, 29.0], "elements": "Si O Si O O O O O O Si O O O O Si Si O Si O Si O O O O Si O Si Si O O Si O O Si Si Si O O O Si O Si O O O Si Si Si Si O O O O O O O O O O O Si Si O O Si O O Si O O O O Hf O O O O O O O O O O O Hf Hf Hf O Hf O O O O O Hf Hf O O Hf O Hf O O O Hf O O O O Hf Hf O O Hf O O O O Hf Hf O O Hf Hf O O Hf O O Hf O O O Hf Hf O O O Hf O Hf O Hf O O Sr Sr O Mg Sr O Sr O Sr O O O O Sr Mg", "tags": "1110101011001010111000011000011000001001101011011110011011100010000111001111212221121112122211122121222212112221222121112112111221111221122122221111111111111111", "positions_angstrom": [[6.905, 7.24, 10.556], [10.254, 1.186, 10.353], [4.697, 8.678, 11.93], [9.895, 1.526, 6.287], [5.921, 3.185, 12.486], [2.95, 8.216, 5.565], [3.524, 7.674, 12.46], [3.954, 6.67, 8.99], [8.397, 1.994, 12.325], [4.728, 10.228, 14.618], [7.539, 0.433, 5.518], [5.524, 9.154, 5.49], [2.181, 5.645, 12.605], [8.316, 4.594, 7.93], [9.907, 7.93, 11.178], [4.426, 3.384, 8.813], [2.094, 2.14, 10.52], [7.22, 4.472, 9.155], [0.7, 3.906, 11.601], [0.412, 2.685, 6.83], [1.203, 8.597, 7.476], [1.874, 0.763, 8.454], [1.94, 2.366, 6.413], [7.049, 5.688, 10.181], [3.762, 6.071, 12.678], [10.326, 4.081, 6.265], [7.068, 9.426, 5.96], [8.041, 10.284, 8.56], [0.317, 2.795, 8.459], [6.198, 7.829, 9.253], [1.811, 2.628, 12.039], [9.375, 7.399, 7.51], [2.1, 6.208, 7.059], [9.219, 7.242, 5.893], [4.06, 9.236, 6.219], [2.875, 1.327, 7.264], [4.348, 1.274, 14.787], [3.12, 4.274, 8.484], [8.546, 5.795, 5.568], [7.512, 3.346, 12.111], [7.694, 10.224, 10.09], [1.636, 7.568, 6.286], [4.424, 5.746, 14.058], [5.764, 4.244, 8.459], [7.727, 3.393, 10.341], [4.572, 3.606, 11.694], [8.265, 1.59, 6.395], [4.639, 8.134, 9.106], [1.145, 5.506, 11.38], [4.643, 2.856, 10.303], [8.38, 7.701, 10.834], [0.289, 7.352, 5.36], [3.415, 0.221, 6.22], [10.043, 9.21, 12.115], [4.223, 9.028, 10.407], [9.588, 9.929, 8.224], [4.467, 5.212, 11.466], [6.022, 7.717, 11.848], [0.094, -0.021, 15.458], [7.849, 1.303, 7.974], [10.303, 8.498, 8.274], [2.657, 5.803, 8.534], [1.629, 5.773, 9.849], [7.112, 9.356, 7.592], [8.732, 4.411, 6.386], [4.313, 8.902, 7.77], [8.168, 8.371, 5.358], [0.983, 1.629, 9.448], [1.186, 1.648, 13.095], [0.194, 8.121, 9.778], [4.19, 2.051, 7.91], [7.878, 3.098, 5.894], [3.518, 9.336, 17.563], [7.296, 3.724, 15.924], [3.531, 9.315, 15.312], [1.795, 8.248, 17.285], [-0.023, 3.832, 23.218], [3.443, 5.522, 19.565], [3.478, 3.832, 23.218], [-0.022, 9.081, 23.218], [8.73, 1.423, 21.208], [3.473, 0.059, 19.574], [6.21, 9.76, 15.122], [6.978, 9.08, 23.217], [6.857, 9.142, 16.942], [3.277, 4.204, 17.997], [5.225, 6.768, 18.928], [3.479, 9.081, 23.218], [1.617, 7.04, 19.037], [5.229, 9.398, 21.398], [5.227, 1.425, 21.209], [8.729, 9.398, 21.397], [7.019, 7.95, 18.771], [5.249, 5.036, 17.699], [-0.02, 4.365, 17.629], [1.727, 7.93, 22.789], [3.475, 6.641, 23.156], [3.769, 2.51, 18.886], [8.729, 2.681, 22.791], [8.752, 5.588, 17.488], [3.479, 5.266, 21.688], [6.98, 3.832, 23.219], [6.981, 6.639, 23.158], [3.48, 1.391, 23.165], [8.692, 6.865, 19.103], [1.728, 4.15, 21.4], [6.989, 0.131, 19.663], [3.166, 3.99, 16.071], [8.729, 4.145, 21.396], [5.229, 2.681, 22.792], [8.729, 7.93, 22.789], [9.082, 2.982, 18.145], [-0.022, 6.639, 23.162], [3.48, 0.019, 21.692], [1.723, 6.676, 21.204], [3.492, 7.962, 19.144], [-0.021, 1.39, 23.164], [-0.016, 0.543, 19.458], [7.19, 4.185, 17.816], [-0.137, 8.815, 16.49], [1.73, 1.428, 21.21], [0.431, 7.638, 15.034], [8.584, 1.2, 18.983], [1.728, 2.683, 22.793], [-0.247, 8.038, 18.659], [8.453, 8.099, 16.297], [1.869, 1.316, 19.053], [5.23, 4.148, 21.4], [5.229, 6.674, 21.206], [5.27, 1.17, 19.131], [5.063, 7.859, 17.16], [-0.035, 5.56, 19.549], [1.416, 3.066, 18.203], [6.98, 0.016, 21.691], [-0.022, 5.268, 21.688], [8.284, 0.172, 17.298], [6.711, 2.476, 18.693], [6.978, 1.389, 23.16], [-0.02, 0.018, 21.692], [7.031, 5.48, 19.549], [6.981, 5.265, 21.689], [8.732, 6.674, 21.206], [5.228, 7.931, 22.788], [1.73, 9.402, 21.401], [4.705, 9.907, 12.945], [2.665, 6.621, 15.539], [5.158, 3.573, 14.917], [10.449, 6.507, 11.779], [8.91, 0.229, 11.456], [1.978, 1.967, 15.494], [1.698, 5.636, 17.591], [1.404, 9.574, 13.62], [-0.097, 3.894, 15.739], [8.957, 5.829, 14.823], [3.274, 3.161, 12.562], [5.26, -0.012, 17.545], [8.181, 4.57, 12.824], [2.215, 0.432, 17.358], [8.873, 1.851, 15.366], [9.592, 2.927, 10.848]]}, "run_times": ["melt and quench of 2 cells with the learned potential PET-MAD, 64 runs (160 atoms): 2,063 to 6,401 s each on 4 vCPUs (AMD EPYC, Intel Xeon).", "r²SCAN relaxation, 127 runs (160 atoms): 87 to 799 s each on 16 vCPUs (AMD EPYC, Intel Xeon).", "HSE06 single point, 4 runs (160 atoms): 402 to 529 s each on 16 vCPUs (AMD EPYC)."]}